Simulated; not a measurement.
{"formula": "Cu3NbTe3S", "space_group": "R3m", "property": "large polarons", "method": {"name": "r²SCAN+rVV10, by Fröhlich's model and Feynman's solution of it, from the band masses, the Born charges and the vibrations at Γ, with the response to a field in r²SCAN", "program": "dft", "known_error": "In our tests on six simple semiconductors and halides, the electrons' coupling lay within 20% of the value that follows from measurements in five (listed by Devreese, arXiv:cond-mat/0004497) and was half of it in CuCl (whose measured phonon we took from memory), and holes, edges of d or f bands and compounds of Pb, Bi or Po weren't tested."}, "notes": ["Spin–orbit coupling is left out. Where an edge is made of the levels of Te, other than s levels, it can change that carrier's mass severalfold, and the other values change with the mass.", "Masses are in electron masses, at the polar phonons' energy from each band edge, and α is the Fröhlich coupling. The model leaves out short-range forces, which can trap a carrier whatever its α.", "Here k is in the reciprocal vectors of the cell that is given.", "The remaining notes are on the crystal's structure and ground state.", "r²SCAN+rVV10 puts Cu's and Ag's filled d levels too high, so such a compound's gap is typically 0.6 to 1.1 eV too narrow, and can close."], "caution": "Some of these results are doubtful; see the notes after them.", "structure": {"cell": {"a": 8.12, "c": 10.241}, "sites": [["Cu", "9b", 0.1605, 0.8395, 0], ["Nb", "3a", 0, 0, 0.1706], ["Te", "9b", 0.1777, 0.8223, 0.2547], ["S", "3a", 0, 0, 0.9445]], "relaxed_in": "r²SCAN+rVV10", "starting_structure": "a calculated one, made by putting other elements into a structure from the Materials Project or the Crystallography Open Database and relaxing it with the learned potential PET-OMat"}, "values": {"electron_frohlich_coupling": 0.102, "electron_polaron_binding_meV": 2.6, "electron_polaron_mass_m_e": 1.0, "hole_frohlich_coupling": 0.063, "hole_polaron_binding_meV": 1.6, "hole_polaron_mass_m_e": 0.39, "mean_longitudinal_polar_phonon_meV": 25}, "ground_state": {"method": "r²SCAN+rVV10", "program": "dft", "energy_above_hull_meV_per_atom": 22, "magnetic_order": "none"}, "notes_on_the_results": {"notes": ["ε∞ is 8.71 and ε₀ is 9.03, and 1/ε∞ − 1/ε₀, as a mean over directions, is 0.00409. The longitudinal polar modes that screen most lie between 15 and 51 meV. One mean stands for them only roughly.", "Electrons, at the zone-boundary point k = (0.5, 0, 0.5): the conductivity mass is 0.99, and α uses ⟨√m⟩² = 1.1. Summed over the polar modes, α is 0.10, and with a mean phonon of 25 meV the length √(ħ/2mω) is 11.9 Å. The polaron is bound by 2.6 meV, and its mass is 1.0. By direction and band, the masses run from about 0.66 to 2.2 or more, so one mass stands for them only roughly.", "Holes, at the zone-boundary point k = (0, 0, 1.5): the conductivity mass is 0.38, and α uses ⟨√m⟩² = 0.40. Summed over the polar modes, α is 0.06, and with a mean phonon of 26 meV the length √(ħ/2mω) is 19.3 Å. The polaron is bound by 1.6 meV, and its mass is 0.39.", "With so narrow a calculated gap, ε∞ and a light band's mass can be far off, and the polarons' values with them."]}, "run_times": {"this_property": ["r²SCAN+rVV10 finite-difference Γ-point phonons with their ground state (8 atoms, 108 k-points): 54 s on 16 vCPUs (AMD EPYC).", "r²SCAN DFPT permittivity and Born charges with their ground state (8 atoms, 108 k-points, further k-points of its own for the field's response): 23 s on 16 vCPUs (AMD EPYC).", "r²SCAN+rVV10 single point with band energies (8 atoms, 54 k-points, bands at 98 k-points): 14 s on 16 vCPUs (AMD EPYC).", "r²SCAN+rVV10 single point with band energies (8 atoms, 54 k-points, bands at 56 k-points): 16 s on 4 vCPUs (AMD EPYC).", "Together these used 25 vCPU-minutes."]}}